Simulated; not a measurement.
{"formula": "FeAs4", "space_group": "C222_1", "property": "point defect", "of": {"defect": "Ge on As's site", "site": ["As", "8c", 0.2189, 0.4772, 0.7022]}, "method": {"name": "r²SCAN supercell at one k-point, searched from several starting structures in PBEsol, corrected for its size, and set against HSE06's band edges", "program": "VASP 6.6.1, with our DFT code for the band edges and the permittivity, and pydefect 0.10.1 for the correction", "known_error": "Twenty-four acceptors' levels were 0.26 eV from measured ones on average, and mostly too deep; formation energies were 0.5 eV off for Schottky and Frenkel pairs, nearly all in halides, and a like calculation of neutral oxygen vacancies was 0.8 eV off."}, "notes": ["Charges from +1 to −1 were calculated, in a supercell of 60 atoms whose images lie 11.0 Å apart. There, at one mean-value k-point, away from Γ, VASP relaxed nine defect structures with PBEsol, and then, with r²SCAN, the best at each charge that the defect held. A relaxation stops, often at its first step in the second functional, once it is predicted to gain under 4 meV more in the first or 8 meV in the second, and that gain is counted. One that runs out of steps may have up to 50 meV left. The size correction (after Kumagai and Oba) uses a static permittivity of 28 to 33 by axis. Of two sites it is on the one that is lowest at a charge of −1, by 0.23 eV in PBEsol. Its other charges were started only there, and on another site its levels may differ.", "This method can miss carriers that trap themselves on low-spin Co in its oxides, so it may miss one on Fe here, and a shallow level may in truth be deep.", "Only the nearest neighbours are listed, so longer bonds may be left out. HSE06 may make the gap of a non-magnetic compound of Fe far too wide, as it does pyrite's by over 1 eV, so levels may lie nearer one edge or both than is given. The edges' error also passes into the formation energies of charged states, and of those with a shallow or localised carrier.", "The remaining notes are on the crystal's structure and ground state.", "r²SCAN puts the magnetic metals Cr, Fe and Co too low in energy beside many of their compounds, so one that has been made can seem unstable, most of all where that element is among its competing phases."], "caution": "Some of these results are doubtful; see the notes after them.", "values": {"host_band_gap_eV": 1.5, "stable_charges": [0, -1], "transition_levels": [{"charges": "0/-1", "above_valence_band_eV": 0.02, "below_conduction_band_eV": 1.48, "kind": "shallow acceptor"}], "formation_energy_with_fermi_level_at_valence_band_top_eV": {"0": 1.12, "-1": 1.14}, "formation_energy_with_fermi_level_in_mid_gap_eV": 0.39, "growth_for_these_energies": {"favours_the_defect": "most", "chemical_potentials_from_elements_at_0_K_eV": {"Ge": -0.19, "As": 0.0}, "in_equilibrium_with": ["the phases into which the crystal would decompose, in its place", "elemental As", "solid GeAs₂ from the Materials Project"]}}, "structure": {"cell": {"a": 5.389, "b": 10.97, "c": 5.931}, "sites": [["Fe", "4b", 0, 0.1787, 0.25], ["As", "8c", 0.1815, 0.1881, 0.6242], ["As", "8c", 0.2189, 0.4772, 0.7022]], "relaxed_in": "r²SCAN", "starting_structure": "a calculated one from the Alexandria database"}, "ground_state": {"method": "r²SCAN", "program": "our DFT code", "energy_above_hull_meV_per_atom": 30, "magnetic_order": "none"}, "notes_on_the_results": {"notes": ["Aligned by the mean electrostatic potential, HSE06's valence-band top lies 0.59 eV below r²SCAN's, and its conduction-band bottom 0.36 eV above r²SCAN's, whose gap is 0.55 eV with the supercell's settings. Unless it is said below, a deep level stays put while those edges move, so its depth changes by that edge's shift.", "The level (0/−1) is shallow: no deeper state of its hole was found by a search that began in PBEsol, and a hydrogen-like model with a calculated band mass of 1.1 free-electron masses binds it by roughly 0.016 eV.", "At a charge of −1, it has 1 Fe at 2.31 Å and 3 As at 2.42 to 2.52 Å, where As had 1 Fe at 2.30 Å and 3 As at 2.43 to 2.59 Å.", "These energies put the crystal 30 meV per atom above its competing phases of other formulas, so it is taken as level with them, which narrows the chemical potentials' range or fixes them.", "With the Fermi level less than 0.35 eV below the conduction-band bottom its energy is below zero, so it would form until it had pushed the Fermi level back.", "The remaining notes are on the crystal's structure and ground state.", "Another structure of this formula, one built by analogy with a form of FeP₄, in space group C2/c, lies 13 meV per atom below the crystal.", "At its size, the gap in r²SCAN is typically 20 to 40% too narrow, by our tests, and can be under half the real one."]}, "run_times": {"this_property": ["Our DFT code, r²SCAN single point (10 atoms, 72 k-points): 19 s on 4 vCPUs (Intel Xeon).", "Our DFT code, HSE06 single point with band energies (10 atoms, 90 k-points, bands at 10 k-points): 3.8 min on 16 vCPUs (Intel Xeon).", "Our DFT code, r²SCAN single point with band energies (10 atoms, 135 k-points, bands at 4 k-points): 19 s on 4 vCPUs (Intel Xeon).", "Our DFT code, r²SCAN DFPT Γ-point phonons, permittivity and Born charges with their ground state (10 atoms, 240 k-points, further k-points of its own for the field's response): 72 s on 16 vCPUs (Intel Xeon).", "pydefect, finite-size charge corrections, 8 runs: 2 to 3 s each on 4 vCPUs (AMD EPYC), summing to 17 s.", "Its runs, timed or not, include those on the perfect crystal, and any on an element, but not those behind its hull of competing phases."]}}